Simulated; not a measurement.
{"formula": "AgCrTe4", "space_group": "P2/m", "property": "band gap", "method": {"name": "HSE06, without phonons or spin–orbit coupling", "program": "dft", "known_error": "In our tests HSE06 left no gap in two magnets that are measured to have one of about 1 eV or more."}, "notes": ["The calculation keeps the crystal's symmetry, so it could miss a gap that needs orbitals or charges to order, or atoms to pair.", "The remaining notes are on the crystal's structure and ground state.", "r²SCAN+rVV10 can give a metal moments that are too large, or that the real one lacks, and can choose the wrong order."], "values": {"band_gap_eV": 0.0}, "structure": {"cell": {"a": 5.479, "b": 4.084, "c": 7.403, "beta": 91.35}, "sites": [["Ag", "1a", 0, 0, 0], ["Cr", "1f", 0, 0.5, 0.5], ["Te", "2m", 0.2933, 0, 0.3797], ["Te", "2n", 0.2275, 0.5, 0.8284]], "relaxed_in": "r²SCAN+rVV10", "starting_structure": "a calculated one, made by putting other elements into a structure from the Materials Project or the Crystallography Open Database and relaxing it with the learned potential PET-OMat"}, "ground_state": {"method": "r²SCAN+rVV10", "program": "dft", "energy_above_hull_meV_per_atom": 32, "band_gap_eV": 0.0, "band_gap_with_spin_orbit_eV": 0.0, "magnetic_order": "antiferromagnetic"}, "notes_on_the_results": {"notes": ["The valence and conduction bands overlap, by at least 0.57 eV."]}, "run_times": {"this_property": ["HSE06 single point with band energies (12 atoms, 48 k-points, bands at 6 k-points, spin-polarised): 89 s on 16 vCPUs (AMD EPYC).", "HSE06 single point with band energies (12 atoms, 48 k-points, bands at 6 k-points, spin-polarised): 63 s on 32 vCPUs (AMD EPYC).", "PBEsol+U single point, 6 runs (12 atoms, 12 k-points, spin-polarised): 9 to 21 s each on 4 vCPUs, summing to 89 s.", "PBEsol+U search for the lowest filling of the orbitals (12 atoms, 12 k-points, spin-polarised, light settings): 5 s on 4 vCPUs (AMD EPYC).", "Together these used 64 vCPU-minutes."]}}